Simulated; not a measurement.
{"formula": "Na3Ag5Cl8", "space_group": "R-3m", "property": "spin–orbit splittings at the band edges", "method": {"name": "r²SCAN with spin–orbit coupling", "program": "dft", "known_error": "In our tests on 11 semiconductors with no atom heavier than tellurium, r²SCAN's split-off energies were typically 5% under the measured ones (in Carrier and Wei, arXiv:cond-mat/0403409), while its gaps are usually too narrow, and its spin splittings have had only one test against measurement (Sakano et al., arXiv:1205.3005)."}, "notes": ["The bands, and so the gap, were made self-consistent with spin–orbit coupling, with no atom moved.", "The crystal has an inversion, which with time reversal keeps every level twofold, so no band's spins are split.", "The remaining notes are on the crystal's structure and ground state.", "r²SCAN puts Cu's and Ag's filled d levels too high, so such a compound's gap is typically 1 to 2 eV too narrow, and can close."], "values": {"r²SCAN_gap_without_the_coupling_eV": 2.09, "r²SCAN_gap_with_the_coupling_eV": 2.06, "valence_top_at": "Γ", "conduction_bottom_at": "Γ", "valence_spin_splitting_meV": 0, "valence_spin_splitting_coefficient_α_eV_Å": 0, "conduction_spin_splitting_meV": 0, "conduction_spin_splitting_coefficient_α_eV_Å": 0}, "structure": {"cell": {"a": 7.906, "c": 19.162}, "sites": [["Na", "9d", 0.5, 0, 0.5], ["Ag", "3a", 0, 0, 0], ["Ag", "3b", 0, 0, 0.5], ["Ag", "9e", 0.5, 0, 0], ["Cl", "6c", 0, 0, 0.2503], ["Cl", "18h", 0.1662, 0.8338, 0.5839]], "relaxed_in": "r²SCAN", "starting_structure": "a calculated one from the Alexandria database"}, "ground_state": {"method": "r²SCAN", "program": "dft", "energy_above_hull_meV_per_atom": 6, "magnetic_order": "none"}, "notes_on_the_results": {"notes": ["Without the coupling, neither edge is a threefold level that lies clear of the other bands, so no split-off energy is given."]}, "run_times": {"this_property": ["r²SCAN+SOC single point with band energies (16 atoms, 3×3×3 k-mesh, with a search for the band edges over many further k-points): 16 s on 16 vCPUs (Intel Xeon)."]}}